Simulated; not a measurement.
{"formula": "Na6NpO6", "space_group": "R-3", "property": "Mössbauer parameters", "of": {"nucleus": "237Np"}, "method": {"name": "r²SCAN", "program": "dft", "known_error": "In our tests its isomer shifts missed 6 measured ones by 6 mm/s on average, of a range of 92."}, "notes": ["The parameters are for atoms at rest. They are calculated with harder PAW data than usual. Velocities are for the γ ray of 59.54 keV. They are calculated without the U, on the structure and in the magnetic order that r²SCAN+U gave. The coupling is eQVzz, for the ground level's tabulated quadrupole moment Q of +3886 mb (Stone, IAEA, INDC(NDS)-0833, 2021).", "The isomer shift is against NpAl₂, from the density at the nucleus by a straight line that is fitted to the measured shifts of 6 sites. So few sites, of which only one is in a metal, make the known error itself unsure. The one of Np(VI) was missed by 16 mm/s when it was left out of the fit. We haven't compared this nucleus's calculated couplings with measured ones.", "Spin–orbit coupling is left out, which can move the gradients at and beside Np. In our tests it moved some heavy elements' by next to nothing, and Bi's in Bi₂Se₃ by over half.", "The gradients are those of the magnetic state, whose order, uneven filling of the orbitals or slight distortion can give a site a gradient or an asymmetry that the structure's symmetry forbids.", "The line was fitted to shifts from −57 to +35 mm/s, so one outside that range may be further off.", "The remaining notes are on the crystal's structure and ground state.", "The ground state's moments on neptunium are the spins alone, without the orbital moments that spin–orbit coupling brings. The real moments on neptunium, and their order, may be quite different, or they may vanish.", "With spin–orbit coupling a gap in r²SCAN+U is usually too narrow, so it needn't be nearer the real one than the gap without.", "r²SCAN+U can choose the wrong magnetic order, or give one to a crystal that really has none."], "caution": "The crystal's structure or ground state is in some doubt; see the notes after the results.", "structure": {"cell": {"a": 9.039, "c": 7.634}, "sites": [["Na", "18f", 0.0428, 0.2604, 0.6694], ["Np", "3a", 0, 0, 0], ["O", "18f", 0.0481, 0.2078, 0.1592]], "relaxed_in": "r²SCAN+U (U = 1 eV on Np)", "starting_structure": "a guess, made by putting other elements into another crystal's structure, and relaxing or resizing it with learned potentials"}, "values": {"sites": {"Np": {"isomer_shift_mm_per_s": -61, "quadrupole_coupling_mm_per_s": null}}}, "ground_state": {"method": "r²SCAN+U", "program": "dft", "energy_above_hull_meV_per_atom": 0, "magnetic_order": "ferromagnetic", "kind_of_order_is_decided_in_this_method": false}, "notes_on_the_results": {"notes": ["At Np the calculation gives a quadrupole coupling eQVzz of −6.17 mm/s, from Vzz = −3.15 along c and η = 0, with Vzz in 10²¹ V/m².", "No quadrupole coupling is given as a value, since the f shell may be partly filled, and this calculation can't be relied on for which of its orbitals are filled.", "No hyperfine field is given, since at Np it usually comes mostly from the 5f electrons' orbital moment, which needs spin–orbit coupling.", "The remaining notes are on the crystal's structure and ground state.", "The magnetic order is undecided, since the lowest states are too close to rank with confidence.", "The gap depends on the order: in r²SCAN+U and on the same k-points, another state, with opposed spins and no net moment, has a gap that is 0.12 eV wider.", "The electrons with a U may settle in several states, and this is the lowest that a search found in this cell."]}, "run_times": {"this_property": ["r²SCAN single point (13 atoms, 4×4×4 k-mesh, spin-polarised): 23 s on 4 vCPUs (Intel Xeon).", "r²SCAN single point (13 atoms, 208 k-points, spin-polarised): 13 s on 16 vCPUs (AMD EPYC).", "r²SCAN single point with electric field gradients (13 atoms, 208 k-points, spin-polarised, 800 eV cutoff): 17 s on 16 vCPUs (AMD EPYC).", "Together these used 9.5 vCPU-minutes."]}}